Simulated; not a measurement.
{"fragment": "CH3CH2CH2C", "formula": "C4H7", "face": "Mo(110)", "about": "Part of a network of reactions for the thermal atomic layer deposition of Mo on itself. The slab was cut from the crystal at rev-vdW-DF2's lattice (a = 3.149 Å), and is 6.7 Å thick, with its lowest 50% of atoms held. In rev-vdW-DF2's tests of this slab with Cl, CO and an adatom, a finer k-mesh than the energies' moved an energy of adsorption by up to 0.03 eV (1.5%), a wider cell (where the site was the same) by 0.02 eV (0.8%), and more held layers by 0.02 eV (0.9%), where the percentages are of those energies' mean size. ", "method": "Plane-wave PAW DFT. rev-vdW-DF2 made the structures and vibrations, from starts that learned potentials proposed, and r²SCAN+rVV10, optB88-vdW and RPBE are single points on those structures. optB88-vdW is close kin to rev-vdW-DF2, so their agreement shows little, and RPBE has no dispersion, so it binds large fragments too weakly. A star marks what is adsorbed. Each fragment is alone in its cell on a clean face, where a film that grows is crowded and rough. Energies are electronic, with no zero-point energy unless they say so. The slab is Mo64, with its lowest 32 atoms held, in a cell of 1.12 nm² by 25 Å, with a dipole correction. Its k-mesh is 2×2 shifted for structures and 3×3 for energies, which are extrapolated from a Gaussian smearing of 0.2 eV. Each energy had a search for lower electronic states. rev-vdW-DF2's also tested for a magnet, and the other methods have spin only where it found one. Free molecules and solids were relaxed in rev-vdW-DF2 too, in cells and meshes of their own, and each method has one cutoff for them and the slab. Atoms count as bonded within 1.22 times the sum of their covalent radii plus 0.1 Å, and hollows of different stacking aren't told apart. Wavenumbers are with the slab held still, so by the reduced mass the stretch of a bond to one of its atoms is too low, by up to about half where that atom is much the lighter.", "search": "The learned potential PET-MAD relaxed 56 starts, which were made by docking it at random sites. It then tried 32 changes to the lowest. Another learned potential relaxed 96 more starts. DFT relaxed 5 of the proposed structures.", "known_errors": ["Against 9 binding energies of H, O and small molecules on Ru, Rh and Ir, derived from measurements, the mean absolute error was 0.33 eV (29% of the mean size) in rev-vdW-DF2, 0.49 (43%) in r²SCAN+rVV10, 0.33 (29%) in optB88-vdW and 0.29 (25%) in RPBE. In rev-vdW-DF2, all of them were too strong. RPBE's error is mostly that of NH₃ and two alkanes, which it binds too weakly or not at all. In rev-vdW-DF2, 7 differences between them of over 0.2 eV (0.61 on average) were 25% off, and 100% had the right sign. So rev-vdW-DF2 missed our pass mark (0.2 eV and 25%, with differences under 50% off and 85% right in sign). Trends between faces are barely tested. No measured case had a halogen, a precursor or a large ligand, or was on Mo or a compound.", "A random 75 early fragments were searched again, about three times as hard and from another seed. In rev-vdW-DF2 that found a state over 0.1 eV lower (3% of a mean formation energy) in 6 of them, by at most 0.8 eV. The larger ones among them had had about 50 to 65 starts on PET-MAD, where later ones have 112."], "first_starts_that_became_something_else_on_PET-MAD": {"CH3CH2CHC* + H*": 1, "CH3CH2CHCH*": 1}, "formation_energy_eV": {"reaction": "4 CH4(g) → CH3CH2CH2C* + 4.5 H2(g)", "rev-vdW-DF2": 1.76, "r²SCAN+rVV10": 1.96, "optB88-vdW": 1.77, "RPBE": 3.06, "range": "1.30 eV, 61% of their mean size (0.20 eV without RPBE)", "signs": "agree"}, "in_rev-vdW-DF2": {"bonded": "C to 4 Mo", "bonds_to_the_slab_Å": {"C1–Mo(s)": [2.08, 2.09, 2.45, 2.47]}, "own_bonds_Å": {"C1–C2": 1.52, "C2–C5": 1.53, "C5–C8": 1.52}, "bader_charge_e": -0.9, "bader_charges_e": {"C1": -0.94, "C2": 0.05, "C5": 0.06, "C8": 0.02}, "work_function_eV": {"clean": 4.84, "with_it": 4.36}, "d_band_centre_of_the_bonded_atoms_when_clean_eV": -0.21, "largest_move_of_a_slab_atom_Å": 0.14, "wavenumbers_cm-1": "53 73 100 121 203 279 308 362 426 543 733 832 853 964 1021 1051 1056 1192 1214 1282 1303 1333 1382 1398 1423 1428 2688 2869 2906 2920 2951 2966 3012", "poses_and_their_eV_above_it_on_the_structures_mesh": [["C to 4 Mo", 0.0], ["C to 4 Mo", 0.03], ["C to 4 Mo; C to 1 Mo; H to 1 Mo", 0.08]], "structure_Å": "C1 0.00 0.00 1.29; C2 -0.14 -0.04 2.81; H3 -0.70 -0.94 3.11; H4 -0.75 0.82 3.13; C5 1.20 -0.01 3.56; H6 1.76 0.89 3.27; H7 0.98 0.07 4.64; C8 2.04 -1.26 3.32; H9 2.43 -1.30 2.27; H10 1.48 -2.19 3.51; H11 2.95 -1.27 3.94; Mo(s) -1.73 1.21 0.06; Mo(s) -0.94 -1.38 0.03; Mo(s) 0.98 1.33 0.03; Mo(s) 1.76 -1.25 0.10"}, "run_times": ["a search for a fragment's poses with the learned potential PET-MAD (75 atoms): 172 s on 16 vCPUs (AMD EPYC).", "relaxations with a learned potential, and not DFT (75 atoms): 23 s on one shared H100.", "rev-vdW-DF2 relaxation of a slab, 6 runs (64 to 75 atoms): 29 to 320 s each on 16 vCPUs (AMD EPYC).", "rev-vdW-DF2 single point on a slab, with a search for lower electronic states, 3 runs (64 to 75 atoms): 20 to 281 s each on 16 vCPUs (AMD EPYC).", "r²SCAN+rVV10 single point on a slab, with a search for lower electronic states, 2 runs (64 to 75 atoms): 127 to 166 s each on 16 vCPUs (AMD EPYC).", "optB88-vdW single point on a slab, with a search for lower electronic states, 2 runs (64 to 75 atoms): 41 to 47 s each on 16 vCPUs (AMD EPYC).", "RPBE single point on a slab, with a search for lower electronic states, 2 runs (64 to 75 atoms): 45 to 54 s each on 16 vCPUs (AMD EPYC).", "rev-vdW-DF2 force constants of an adsorbate by finite differences in the DFT code, 2 runs (75 atoms): 402 to 456 s each on 16 vCPUs (AMD EPYC)."]}